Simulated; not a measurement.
{"material": "amorphous SiO₂/largely crystalline HfO₂ with an oxide layer of 75% Rb and 25% Nb", "family": "dipole layers between amorphous silica and largely crystalline hafnia", "design": {"dopant": "Nb", "codopant": "Rb", "share": 75}, "added_cations_1e14_per_cm2": {"Nb": 1.81, "Rb": 5.44}, "method": "Learned potentials made this structure. NEP89 quenched the two films, and PET-MAD relaxed them, and then, with every mass set to 25 u, melted the middle of the stack at 5000 K, held it at 3200 K for 4.5 ps, cooled it to 1400 K in 9 ps and then to 100 K, and relaxed it. r²SCAN at 500 eV (PAW, Γ point, dipole correction) then relaxed it for up to 12 steps, towards 0.12 eV/Å. Atoms tagged 0 stayed where the potentials put them, and those tagged 2 moved as one body. The undoped stacks' and crystalline oxides' values were calculated beforehand in the DFT code, with the same PAW files. A threshold shift is the vacuum step of a blank, which is the same stack with a layer of HfO₂, less this stack's.", "check_against_measurements": "This method missed its check: for six elements, differences between mean shifts were 0.32 V off, where 0.25 was allowed and predicting no change gives 0.44. That supports a large change's direction, and not its size. The other quantities are unchecked. No measured shift was compared for Nb. No measured shift was compared for Rb.", "limits": "There is no silicon channel, gate metal or fixed charge, and the layer was put at the interface by hand. The potentials have no explicit long-range electrostatics. PET-MAD's energies favour large dipoles more than r²SCAN's do, so it probably exaggerates differences between layers. The slab's free faces can set its gap. The melt's height is fixed by an assumed volume for each oxide, which the added thickness mostly repeats.", "note": "This is one small glass. Its step scatters from glass to glass by 0.6 to 1.2 V, depending on the layer, so only the mean of many is a prediction. A state's shares are as the DFT code divides it among the atoms, and another division would give other shares.", "zero_of_the_shifts": "The blank only adds HfO₂ to HfO₂, which should shift nothing, yet its vacuum step lies 0.26 ± 0.05 V from that of the stack with no layer, for an unknown cause. So the zero of these shifts is unsure by about that much, and those from the blank were mostly more negative than the measured ones.", "threshold_shift_of_all_cells_V": {"mean": -1.664, "standard_error": 0.115, "cells": 126, "mean_from_the_stack_with_no_layer": -1.396}, "r2SCAN": {"vacuum_step_hafnia_less_silica_eV": 0.064, "slab_gap_eV": 2.511, "highest_filled_state_shares": {"Si": 0.0, "O": 0.91, "Hf": 0.06, "Nb": 0.0, "Rb": 0.03}, "lowest_empty_state_shares": {"Si": 0.01, "O": 0.31, "Hf": 0.01, "Nb": 0.66, "Rb": 0.0}, "threshold_shift_V": -1.669, "largest_force_left_eV_per_angstrom": 0.462, "dopants": {"Nb": {"effective_coordination_number": 4.42, "oxygen_bond_angstrom": 1.901, "share_of_its_oxygens_on_Si": 0.25, "share_of_its_oxygens_on_Hf": 0.62}, "Rb": {"effective_coordination_number": 4.33, "oxygen_bond_angstrom": 2.865, "share_of_its_oxygens_on_Si": 0.33, "share_of_its_oxygens_on_Hf": 0.62}}, "Si_O_Si_bridges": 46, "oxygens_on_one_Si": 4, "O_O_bonds": 0}, "structure_from_the_learned_potentials": {"cell_angstrom": [10.5, 10.5, 30.0], "elements": "Si Si O O Si O O Si O Si Si Si O O O O Si Si O O O O Si O O O O O Si O Si O O O O O Si O Si O Si O O O O O O O O O Si O Si Si Si Si O Si O O O O O Si Si O O O O O O Si O Hf O Hf O O O O O O O O O Hf O Hf Hf O O O O O O Hf Hf O Hf Hf O O O O O O Hf Hf O Hf Hf Hf O O Hf O Hf O O Hf O Hf O O Hf Hf O Hf O O O O O O Hf O O O O Hf O Hf O O Nb Nb Rb O O O O Rb O Rb Rb O O O Rb Rb", "tags": "0110000100011010001011010101101001010110101110000001011100011110110101012221211111212112122112121111211222211121222122222222121122211122112211111111111111111111", "positions_angstrom": [[4.136, 7.156, 6.601], [7.431, 10.04, 12.258], [7.745, 3.056, 11.569], [8.192, 3.64, 8.919], [0.783, 10.255, 6.253], [3.46, 0.611, 9.285], [5.888, 6.121, 8.819], [4.109, 6.321, 11.894], [10.328, 5.417, 8.198], [1.398, 2.364, 6.746], [1.23, 7.497, 6.172], [6.733, 7.276, 13.158], [8.593, 9.29, 11.387], [1.045, 3.868, 6.322], [2.659, 2.903, 10.394], [9.166, 0.664, 9.118], [3.33, 0.616, 7.677], [4.938, 7.411, 9.216], [5.215, 6.729, 12.999], [4.761, 0.127, 7.138], [5.862, 2.055, 13.046], [7.047, 6.584, 14.587], [5.347, 4.935, 7.797], [3.614, 0.88, 11.831], [4.253, 4.158, 8.706], [6.878, 8.909, 13.321], [7.31, 9.97, 7.354], [1.118, 6.269, 10.26], [8.863, 7.708, 11.146], [4.71, 5.647, 6.482], [8.758, 3.607, 10.446], [0.608, 2.029, 8.127], [0.932, 1.259, 5.617], [1.155, 0.707, 10.453], [3.703, 7.352, 8.159], [4.283, 4.851, 11.273], [5.804, 9.42, 7.422], [5.199, 2.484, 10.53], [2.051, 5.179, 13.632], [8.168, 1.87, 6.972], [0.005, 1.482, 9.531], [9.794, 10.191, 6.849], [8.13, 0.797, 12.99], [6.163, 0.088, 11.384], [2.73, 6.446, 12.722], [0.265, 6.257, 5.728], [1.03, 7.616, 7.801], [5.348, 8.243, 6.354], [2.071, 10.156, 7.271], [5.714, 8.797, 8.926], [7.937, 3.423, 7.346], [10.08, 2.674, 10.499], [8.584, 0.428, 7.596], [2.688, 1.282, 10.522], [4.106, 3.649, 10.221], [0.17, 5.721, 11.499], [6.418, 3.913, 7.169], [10.377, 4.962, 6.635], [2.784, 7.264, 5.744], [4.303, 7.405, 10.701], [10.084, 7.153, 12.111], [9.326, 5.062, 10.877], [8.111, 3.125, 14.296], [0.256, 6.779, 8.966], [5.215, 1.375, 11.718], [7.523, 6.965, 11.749], [2.973, 2.084, 7.048], [9.429, 7.545, 9.613], [0.846, 8.879, 5.402], [0.852, 4.747, 12.55], [8.918, 4.305, 6.391], [7.531, 2.375, 13.071], [3.61, 0.441, 24.534], [10.23, 7.439, 23.071], [6.096, 2.189, 22.771], [8.691, 5.692, 20.447], [6.093, 5.688, 22.778], [7.518, 7.434, 20.704], [7.192, 2.252, 18.819], [7.489, 3.956, 20.696], [1.182, 4.264, 17.216], [4.724, 9.062, 18.971], [0.844, 9.187, 22.778], [10.259, 5.65, 19.104], [0.842, 5.69, 22.784], [0.768, 7.557, 19.287], [9.862, 2.228, 18.807], [2.317, 2.19, 24.163], [5.97, 0.476, 18.863], [8.858, 3.938, 24.539], [8.819, 2.194, 22.575], [7.422, 5.685, 18.842], [4.357, 0.472, 20.815], [3.572, 2.196, 22.579], [9.952, 0.443, 20.86], [10.229, 3.939, 23.068], [3.494, 2.35, 20.417], [5.978, 4.609, 16.74], [0.682, 3.732, 19.219], [8.534, 2.129, 20.426], [6.094, 9.188, 22.776], [7.232, 9.215, 18.878], [10.007, 3.853, 20.918], [3.57, 9.187, 22.582], [3.608, 3.938, 24.537], [8.816, 5.688, 22.582], [2.316, 5.688, 24.168], [3.464, 9.077, 20.481], [4.69, 2.386, 18.855], [8.567, 9.27, 20.449], [2.315, 9.187, 24.166], [0.524, 0.401, 18.709], [8.858, 0.442, 24.529], [8.857, 7.439, 24.541], [7.565, 9.187, 24.164], [4.791, 7.445, 20.934], [10.233, 0.439, 23.062], [6.417, 3.938, 24.589], [3.567, 5.688, 22.581], [7.566, 2.19, 24.159], [3.607, 7.438, 24.536], [4.982, 0.44, 23.064], [6.419, 0.441, 24.589], [1.167, 3.937, 24.595], [3.46, 5.782, 20.403], [7.564, 5.688, 24.166], [1.932, 9.432, 19.225], [6.128, 4.004, 19.188], [1.17, 0.44, 24.589], [1.167, 7.441, 24.598], [6.416, 7.439, 24.591], [1.855, 1.85, 19.387], [7.378, 0.467, 20.657], [0.756, 0.397, 16.846], [4.979, 3.938, 23.064], [8.819, 9.185, 22.581], [4.792, 3.982, 20.909], [2.22, 7.405, 20.766], [0.845, 2.191, 22.776], [4.979, 7.437, 23.065], [5.811, 0.343, 17.014], [6.144, 7.465, 19.219], [10.009, 7.472, 20.926], [2.283, 4.122, 20.388], [5.572, 6.164, 15.952], [1.862, 5.961, 16.74], [8.842, 4.994, 16.317], [6.127, 7.446, 17.062], [2.412, 6.253, 18.593], [2.969, 4.003, 14.083], [4.899, 5.726, 19.006], [0.394, 2.432, 15.074], [3.69, 6.421, 16.001], [8.191, 9.507, 16.297], [4.718, 2.414, 15.657], [0.72, 7.338, 17.076], [9.893, 9.115, 18.877], [1.249, 5.918, 14.842], [1.465, 9.052, 12.843], [3.326, 9.443, 16.685]]}, "structure_after_r2SCAN": {"cell_angstrom": [10.5, 10.5, 30.0], "elements": "Si Si O O Si O O Si O Si Si Si O O O O Si Si O O O O Si O O O O O Si O Si O O O O O Si O Si O Si O O O O O O O O O Si O Si Si Si Si O Si O O O O O Si Si O O O O O O Si O Hf O Hf O O O O O O O O O Hf O Hf Hf O O O O O O Hf Hf O Hf Hf O O O O O O Hf Hf O Hf Hf Hf O O Hf O Hf O O Hf O Hf O O Hf Hf O Hf O O O O O O Hf O O O O Hf O Hf O O Nb Nb Rb O O O O Rb O Rb Rb O O O Rb Rb", "tags": "0110000100011010001011010101101001010110101110000001011100011110110101012221211111212112122112121111211222211121222122222222121122211122112211111111111111111111", "positions_angstrom": [[4.136, 7.156, 6.601], [7.307, 10.093, 12.084], [7.74, 3.068, 11.526], [8.192, 3.64, 8.919], [0.783, 10.255, 6.253], [3.46, 0.611, 9.285], [5.888, 6.121, 8.819], [4.087, 6.424, 11.872], [10.328, 5.417, 8.198], [1.398, 2.364, 6.746], [1.23, 7.497, 6.172], [6.69, 7.344, 13.08], [8.419, 9.361, 11.159], [1.045, 3.868, 6.322], [2.589, 2.906, 10.334], [9.166, 0.664, 9.118], [3.33, 0.616, 7.677], [4.938, 7.411, 9.216], [5.281, 6.591, 12.917], [4.761, 0.127, 7.138], [5.878, 2.106, 13.061], [7.128, 6.889, 14.572], [5.347, 4.935, 7.797], [3.578, 1.009, 11.858], [4.253, 4.158, 8.706], [6.676, 8.993, 13.113], [7.31, 9.97, 7.354], [1.084, 6.304, 10.282], [8.806, 7.799, 11.054], [4.71, 5.647, 6.482], [8.777, 3.65, 10.446], [0.608, 2.029, 8.127], [0.932, 1.259, 5.617], [1.138, 0.712, 10.431], [3.703, 7.352, 8.159], [4.041, 4.958, 11.215], [5.804, 9.42, 7.422], [5.146, 2.632, 10.579], [2.054, 5.646, 13.692], [8.168, 1.87, 6.972], [-0.001, 1.489, 9.534], [9.794, 10.191, 6.849], [8.09, 0.766, 12.877], [6.081, 0.244, 11.242], [2.725, 6.746, 12.639], [0.265, 6.257, 5.728], [1.03, 7.616, 7.801], [5.348, 8.243, 6.354], [2.071, 10.156, 7.271], [5.714, 8.797, 8.926], [7.937, 3.423, 7.346], [10.092, 2.703, 10.488], [8.584, 0.428, 7.596], [2.664, 1.286, 10.511], [4.002, 3.716, 10.221], [0.115, 5.894, 11.557], [6.418, 3.913, 7.169], [10.377, 4.962, 6.635], [2.784, 7.264, 5.744], [4.359, 7.496, 10.697], [10.019, 7.345, 12.066], [9.348, 5.085, 10.934], [8.284, 3.034, 14.201], [0.256, 6.779, 8.966], [5.169, 1.496, 11.728], [7.518, 7.007, 11.695], [2.973, 2.084, 7.048], [9.403, 7.541, 9.546], [0.846, 8.879, 5.402], [0.767, 5.095, 12.766], [8.918, 4.305, 6.391], [7.559, 2.354, 13.013], [4.341, 1.511, 24.32], [10.961, 8.508, 22.856], [6.827, 3.259, 22.556], [9.394, 6.753, 20.241], [6.825, 6.758, 22.564], [8.249, 8.517, 20.506], [7.913, 3.256, 18.653], [8.234, 4.997, 20.489], [1.828, 5.079, 17.088], [5.405, 10.085, 18.771], [1.576, 10.257, 22.564], [10.924, 6.702, 18.885], [1.574, 6.759, 22.57], [1.458, 8.593, 19.058], [10.588, 3.267, 18.641], [3.048, 3.26, 23.948], [6.616, 1.535, 18.768], [9.59, 5.008, 24.325], [9.55, 3.264, 22.361], [8.071, 6.76, 18.685], [5.087, 1.518, 20.578], [4.303, 3.266, 22.364], [10.695, 1.489, 20.638], [10.961, 5.009, 22.853], [4.179, 3.408, 20.238], [6.73, 5.218, 16.822], [1.417, 4.779, 19.086], [9.265, 3.166, 20.25], [6.826, 10.258, 22.561], [7.922, 10.3, 18.688], [10.718, 4.927, 20.725], [4.302, 10.257, 22.368], [4.339, 5.008, 24.323], [9.548, 6.758, 22.368], [3.047, 6.757, 23.953], [4.158, 10.119, 20.265], [5.395, 3.442, 18.712], [9.3, 10.331, 20.248], [3.047, 10.257, 23.952], [1.237, 1.438, 18.465], [9.59, 1.511, 24.315], [9.588, 8.508, 24.326], [8.296, 10.257, 23.949], [5.51, 8.444, 20.688], [10.964, 1.509, 22.848], [7.148, 5.007, 24.374], [4.298, 6.758, 22.366], [8.298, 3.26, 23.945], [4.338, 8.508, 24.321], [5.714, 1.509, 22.85], [7.151, 1.51, 24.374], [1.898, 5.007, 24.38], [4.19, 6.806, 20.162], [8.296, 6.757, 23.951], [2.641, 10.487, 19.0], [6.847, 5.004, 19.001], [1.901, 1.51, 24.374], [1.898, 8.511, 24.384], [7.148, 8.509, 24.377], [2.583, 2.898, 19.166], [8.101, 1.513, 20.5], [1.359, 1.371, 16.578], [5.71, 5.008, 22.849], [9.55, 10.255, 22.366], [5.51, 5.108, 20.672], [2.952, 8.432, 20.479], [1.576, 3.26, 22.561], [5.711, 8.506, 22.85], [6.356, 1.435, 16.92], [6.875, 8.556, 19.019], [10.742, 8.545, 20.702], [2.995, 5.141, 20.311], [6.152, 6.88, 16.306], [2.461, 6.768, 16.612], [9.356, 4.528, 16.238], [6.802, 8.484, 16.883], [2.972, 7.022, 18.454], [2.94, 4.448, 14.132], [5.541, 6.799, 18.545], [0.894, 2.542, 14.091], [4.283, 6.987, 15.9], [8.526, 10.75, 16.055], [4.89, 3.385, 15.749], [1.582, 8.384, 16.853], [10.601, 10.16, 18.644], [1.46, 6.602, 14.845], [0.641, 9.043, 14.304], [4.119, 10.347, 16.409]]}, "run_times": ["melt and quench of 2 cells with the learned potential PET-MAD, 64 runs (160 atoms): 2,134 to 6,205 s each on 4 vCPUs (AMD EPYC, Intel Xeon).", "r²SCAN relaxation, 126 runs (160 atoms): 122 to 906 s each on 16 vCPUs (AMD EPYC, Intel Xeon).", "HSE06 single point, 4 runs (160 atoms): 405 to 897 s each on 16 vCPUs (AMD EPYC, Intel Xeon)."]}